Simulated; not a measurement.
{"formula": "CrNpOS2", "space_group": "C2/m", "property": "band gap", "method": {"name": "HSE06, without phonons or spin–orbit coupling", "program": "dft", "known_error": "We have no test on such magnets, and in our tests on four magnetic dioxides of actinides HSE06 missed the measured gap by 0.3 eV on average."}, "notes": ["HSE06 can hold up moments and open a false gap in a compound that is really a metal, as many with one d electron or a mixed valence are.", "HSE06 with spin–orbit coupling isn't set up here for magnets.", "Spin–orbit coupling, which is left out, splits a partly filled f shell, and may change this gap markedly.", "Coordinates of k are in the reciprocal axes of the conventional cell.", "The remaining notes are on the crystal's structure and ground state.", "A partly filled 5f shell has several states in r²SCAN, and a calculation can end in one that is up to 0.1 eV per atom above the lowest, with another gap and another ranking of the magnetic orders.", "The ground state's moments on neptunium are the spins alone, without the orbital moments that spin–orbit coupling brings. The real moments on neptunium, and their order, may be quite different, or they may vanish.", "r²SCAN puts the filled 5f levels of neptunium too high and the empty ones too low, which can close a gap, and then makes its magnetic order unreliable.", "r²SCAN can give a metal moments that are too large, or that the real one lacks, and can choose the wrong order."], "caution": "The crystal's structure or ground state is in some doubt; see the notes after the results.", "values": {"band_gap_eV": 1.01, "gap_type": "direct", "valence_top_at": "Γ", "conduction_bottom_at": "Γ", "least_direct_gap_eV": 1.01, "band_gap_with_spin_orbit_eV": null}, "structure": {"cell": {"a": 11.417, "b": 3.665, "c": 7.923, "beta": 90.89}, "sites": [["Cr", "2a", 0, 0, 0], ["Cr", "2d", 0, 0.5, 0.5], ["Np", "4i", 0.2341, 0, 0.2898], ["O", "4i", 0.3335, 0, 0.5612], ["S", "4i", 0.0453, 0, 0.6983], ["S", "4i", 0.3619, 0, 0.9678]], "relaxed_in": "r²SCAN", "starting_structure": "a calculated one from the Open Quantum Materials Database"}, "ground_state": {"method": "r²SCAN", "program": "dft", "energy_above_hull_meV_per_atom": 0, "band_gap_eV": 0.0, "band_gap_with_spin_orbit_eV": 0.0, "magnetic_order": "ferrimagnetic", "kind_of_order_is_decided_in_this_method": false}, "notes_on_the_results": {"notes": ["Both edges belong to the majority spin.", "The valence bands are as high at a point near k = (0.99, 0.28, −0.49), to within 0.01 eV.", "The structure was relaxed as a metal's, since r²SCAN leaves it no gap.", "The remaining notes are on the crystal's structure and ground state.", "The magnetic order is undecided, since the lowest states are too close to rank with confidence.", "The ground state's bands, in r²SCAN, touch or overlap only slightly, and that functional can close a real gap.", "Spin–orbit coupling takes the ground state's density of states at the Fermi level from 0.03 to 0.13 per eV per atom."]}, "run_times": {"this_property": ["HSE06 single point with band energies, 2 runs (10 atoms, 96 k-points, bands at 7 k-points, spin-polarised): 2.1 to 4.1 h each on 16 vCPUs.", "PBEsol+U single point, 2 runs (10 atoms, 24 k-points, spin-polarised): 10 to 23 s each on 4 vCPUs (Intel Xeon).", "PBEsol+U search for the lowest filling of the orbitals (10 atoms, 24 k-points, spin-polarised, light settings): 34 s on 4 vCPUs (Intel Xeon).", "Together these used 98 vCPU-hours."]}}